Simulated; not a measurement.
{"formula": "Y2MgSn", "space_group": "P4/mmm", "property": "magnetic ground state among collinear orders", "method": {"name": "r²SCAN", "program": "dft", "known_error": "On metals with no moment on V to Ni or in an f shell in our tests, it told rightly whether a magnet has a net moment or is an antiferromagnet in 4 of 7, gave moments to 7 of 18 that have no magnetic order, and made weak magnets' moments several times too large. Its competing phases and elements may have used any of our builds. Put on one zero, their energies agreed within 0.13 meV per atom in nine of ten, but about one magnetic run in fifty ended in another state."}, "notes": ["The moments are spins alone, and a site's is that within a sphere whose radius is about 0.4 of its atom's shortest bond.", "The values with spin–orbit coupling rest on a further run, with no atom moved and the spins started along c. All the others leave it out.", "r²SCAN can give a metal moments that are too large, or that the real one lacks, and can choose the wrong order."], "caution": "Some of these results are doubtful; see the notes after them.", "values": {"magnetic_order": "antiferromagnetic", "kind_of_order_is_decided_in_this_method": true, "net_moment_μB_per_formula_unit": 0.0, "site_moments_μB": {"Y": [0.27, -0.27]}, "with_spin_orbit": {"sizes_of_spin_moments_μB": {"Y": 0.27}}, "without_it_on_the_same_k_points": {"sizes_of_spin_moments_μB": {"Y": 0.27}}, "list_of_orders": [{"order": "the ground state's order (spins opposed in none of the Y–Y pairs at 3.46 Å and all at 4.42 Å)", "energy_meV_per_magnetic_atom": -10.3}, {"order": "parallel spins", "energy_meV_per_magnetic_atom": 0}, {"order": "spins opposed in half of the Y–Y pairs at 3.46 Å and none at 4.42 Å", "energy_meV_per_magnetic_atom": 5.2}, {"order": "no moments", "energy_meV_per_magnetic_atom": 15.1}]}, "structure": {"cell": {"a": 4.892, "c": 4.42}, "sites": [["Y", "2e", 0, 0.5, 0.5], ["Mg", "1a", 0, 0, 0], ["Sn", "1c", 0.5, 0.5, 0]], "relaxed_in": "r²SCAN", "starting_structure": "a calculated one from the Alexandria database"}, "ground_state": {"method": "r²SCAN", "program": "dft", "energy_above_hull_meV_per_atom": 109}, "notes_on_the_results": {"notes": ["By their coarse meshes of k-points, the list's energies can be several meV off.", "Spins are parallel out to 3.46 Å, and opposed in all of the Y–Y pairs at 4.42 Å and in none at 4.89 Å. The spins form alternating (001) layers, 4.4 Å apart.", "This is the lowest state found from seven collinear starts. The list's distances and energies, per Y, are from rougher runs with fewer k-points, on the structure relaxed from parallel spins. With the full k-points, and relaxed only where that promised a gain, this state lies 8.9 meV per Y below parallel spins. Relaxing this order promised next to no gain, so its structure is the one to which the parallel start relaxed."]}}